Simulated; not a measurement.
{"formula": "Zn3GaAl", "space_group": "P6_3mc", "property": "orbital make-up of the electronic states", "method": {"name": "r²SCAN, with Löwdin's projections of the states", "program": "our DFT code", "known_error": "In our tests on 61 crystals, our DFT code and VASP agreed within 0.05 eV on a centre and 1 point on a share nine times in ten, but another choice of orbitals often changes a share by 10 to 60% of itself, and typically moves a centre by 0.1 eV, or by 0.3 for an early metal's d and 0.7 for a metal's p."}, "notes": ["Our DFT code projects the states on free atoms' orbitals, made orthogonal by Löwdin's method, and our own script averages over energy, so counts and shares are approximate.", "A shell's centre is the mean energy of the middle 80% of its filled states, over all its element's atoms, and its marks are the means around their 10% and 90% points. Its count includes its share of the bonds, so a formally empty shell has one too.", "In our tests against measurement (in arXiv:1505.05245 and arXiv:2007.11150), r²SCAN put the d states of Zn and Cd 1.6 to 3.2 eV too high.", "Energies are from the Fermi level, and states are counted down to −17 eV. A shell may have gaps between its marks, so its centre is a mean and needn't be a level. Weight in a distant band can pull a mark far out, and the centre too.", "Densities of states are of both spins, and are converged to about 5%, except beside narrow peaks and in dips. Those at the Fermi level are averaged over about 0.1 eV, so beside a steep edge they take in its tail."], "caution": "Some of these results are doubtful; see the notes after them.", "values": {"filled_shells": {"Zn 3d": {"electrons_per_atom": 10.0, "centre_eV": -7.93, "lower_mark_eV": -8.5, "upper_mark_eV": -7.4}, "Ga 4s": {"electrons_per_atom": 1.3, "centre_eV": -6.0, "lower_mark_eV": -10.8, "upper_mark_eV": -1.1}, "Ga 4p": {"electrons_per_atom": 2.5, "centre_eV": -4.6, "lower_mark_eV": -9.4, "upper_mark_eV": -1.0}, "Al 3p": {"electrons_per_atom": 2.6, "centre_eV": -4.58, "lower_mark_eV": -8.9, "upper_mark_eV": -1.0}}, "states_at_the_fermi_level_per_eV_per_atom": 0.29, "mean_states_per_eV_per_atom_in_ranges_from_the_fermi_level": {"−1.5 to 0 eV": 0.29, "−0.3 to 0 eV": 0.3, "0 to 0.3 eV": 0.26, "0 to 1.5 eV": 0.3}, "shares_at_the_fermi_level_percent": {"Al 3p": 18, "Ga 4p": 17, "Ga 4s": 8, "Zn 3d": 2, "the rest": 56}, "states_at_the_fermi_level_per_eV_per_atom_of_its_element": {"Zn 3d": 0.009, "Ga 4s": 0.11, "Ga 4p": 0.24, "Al 3p": 0.26}}, "structure": {"cell": {"a": 2.822, "c": 22.203}, "sites": [["Zn", "2a", 0, 0, 0], ["Zn", "2b", "1/3", "2/3", 0.0961], ["Zn", "2b", "1/3", "2/3", 0.8007], ["Ga", "2a", 0, 0, 0.1981], ["Al", "2b", "1/3", "2/3", 0.4]], "relaxed_in": "r²SCAN", "starting_structure": "a calculated one from the Alexandria database"}, "ground_state": {"method": "r²SCAN", "program": "our DFT code", "energy_above_hull_meV_per_atom": 61, "magnetic_order": "none"}, "notes_on_the_results": {"notes": ["Within 1.5 eV of the Fermi level the density of states, per eV and atom and averaged over about 0.1 eV, is highest (0.35) at the upper end of that range. Within 1.5 eV of the Fermi level it is lowest (0.25) at +0.25 eV.", "The rest of the states lies in shells that aren't named, such as most elements' outer s, or in no orbital, as between the atoms. At the Fermi level it is so large that the named shells are a poor description. Most metals' empty p shells aren't projected on, so their neighbours' counts and shares take in part of that weight."]}, "run_times": {"this_property": ["Our DFT code, r²SCAN single point with density of states (10 atoms, 588 k-points, 2,187-point k-mesh for the density of states): 19 s on 16 vCPUs (AMD EPYC)."]}}